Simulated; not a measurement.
{"formula": "NpF4", "space_group": "C2/c", "property": "Mössbauer parameters", "of": {"nucleus": "237Np"}, "method": {"name": "r²SCAN", "program": "dft", "known_error": "In our tests its isomer shifts missed 6 measured ones by 6 mm/s on average, of a range of 92."}, "notes": ["The parameters are for atoms at rest. They are calculated with harder PAW data than usual. Velocities are for the γ ray of 59.54 keV. They are calculated without the U, on the structure and in the magnetic order that r²SCAN+U gave. The coupling is eQVzz, for the ground level's tabulated quadrupole moment Q of +3886 mb (Stone, IAEA, INDC(NDS)-0833, 2021). A site's number counts its element's sites in the structure's order.", "The isomer shift is against NpAl₂, from the density at the nucleus by a straight line that is fitted to the measured shifts of 6 sites. So few sites, of which only one is in a metal, make the known error itself unsure. The one of Np(VI) was missed by 16 mm/s when it was left out of the fit. We haven't compared this nucleus's calculated couplings with measured ones.", "Spin–orbit coupling is left out, which can move the gradients at and beside Np. In our tests it moved some heavy elements' by next to nothing, and Bi's in Bi₂Se₃ by over half.", "The gradients are those of the magnetic state, whose order, uneven filling of the orbitals or slight distortion can give a site a gradient or an asymmetry that the structure's symmetry forbids.", "The remaining notes are on the crystal's structure and ground state.", "The ground state's moments on neptunium are the spins alone, without the orbital moments that spin–orbit coupling brings. The real moments on neptunium, and their order, may be quite different, or they may vanish.", "With spin–orbit coupling a gap in r²SCAN+U is usually too narrow, so it needn't be nearer the real one than the gap without.", "r²SCAN+U can choose the wrong magnetic order, or give one to a crystal that really has none."], "caution": "The crystal's structure or ground state is in some doubt; see the notes after the results.", "values": {"sites": {"Np1": {"isomer_shift_mm_per_s": -5, "quadrupole_coupling_mm_per_s": null}, "Np2": {"isomer_shift_mm_per_s": -5, "quadrupole_coupling_mm_per_s": null}}, "mean_isomer_shift_mm_per_s": -5}, "structure": {"cell": {"a": 12.696, "b": 10.828, "c": 8.333, "beta": 126.67}, "sites": [["Np", "4e", 0, 0.2151, 0.25], ["Np", "8f", 0.2059, 0.4277, 0.8314], ["F", "4c", 0.25, 0.25, 0], ["F", "4e", 0, 0.6016, 0.25], ["F", "8f", 0.1067, 0.2943, 0.5722], ["F", "8f", 0.1202, 0.0557, 0.4544], ["F", "8f", 0.1214, 0.3781, 0.2891], ["F", "8f", 0.1223, 0.1512, 0.1488], ["F", "8f", 0.2104, 0.4693, 0.1057]], "relaxed_in": "r²SCAN+U (U = 1 eV on Np)", "starting_structure": "a calculated one from the Materials Project"}, "ground_state": {"method": "r²SCAN+U", "program": "dft", "energy_above_hull_meV_per_atom": 0, "magnetic_order": "antiferromagnetic", "kind_of_order_is_decided_in_this_method": false}, "notes_on_the_results": {"notes": ["At Np1 the calculation gives a quadrupole coupling eQVzz of +55.67 mm/s, from Vzz = +28.5 at 62° to its shortest bond (to F) and η = 0.69, with Vzz in 10²¹ V/m².", "At Np2 the calculation gives a quadrupole coupling eQVzz of +56.54 mm/s, from Vzz = +28.9 at 67° to its shortest bond (to F) and η = 0.34, with Vzz in 10²¹ V/m².", "No quadrupole coupling is given as a value, since the f shell may be partly filled, and this calculation can't be relied on for which of its orbitals are filled.", "No hyperfine field is given, since at Np it usually comes mostly from the 5f electrons' orbital moment, which needs spin–orbit coupling.", "The remaining notes are on the crystal's structure and ground state.", "The magnetic order is undecided, since the lowest states are too close to rank with confidence.", "The electrons with a U may settle in several states, and this is the lowest that a search found in this cell."]}, "run_times": {"this_property": ["r²SCAN single point, 2 runs (30 atoms, spin-polarised): 53 s (24 k-points) and 2.7 min (100 k-points) on 16 vCPUs (AMD EPYC).", "r²SCAN single point with electric field gradients (30 atoms, 100 k-points, spin-polarised, 800 eV cutoff): 11 min on 16 vCPUs (AMD EPYC).", "Together these used 3.8 vCPU-hours."]}}